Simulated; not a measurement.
{"formula": "Sr2Au6Si3", "space_group": "P-62m", "property": "orbital make-up of the electronic states", "method": {"name": "r²SCAN, with Löwdin's projections of the states", "program": "our DFT code", "known_error": "In our tests on 61 crystals, our DFT code and VASP agreed within 0.05 eV on a centre and 1 point on a share nine times in ten, but another choice of orbitals often changes a share by 10 to 60% of itself, and typically moves a centre by 0.1 eV, or by 0.3 for an early metal's d and 0.7 for a metal's p."}, "notes": ["Our DFT code projects the states on free atoms' orbitals, made orthogonal by Löwdin's method, and our own script averages over energy, so counts and shares are approximate.", "A shell's centre is the mean energy of the middle 80% of its filled states, over all its element's atoms, and its marks are the means around their 10% and 90% points. Its count includes its share of the bonds, so a formally empty shell has one too.", "Energies are from the Fermi level, and states are counted down to −12 eV, or −17 for Si 3p. A shell may have gaps between its marks, so its centre is a mean and needn't be a level. Weight in a distant band can pull a mark far out, and the centre too.", "Densities of states are of both spins, and are converged to about 5%, except beside narrow peaks and in dips. Those at the Fermi level are averaged over about 0.1 eV, so beside a steep edge they take in its tail.", "The rest of the states lies in shells that aren't named, such as most elements' outer s, or in no orbital, as between the atoms. Most metals' empty p shells aren't projected on, so their neighbours' counts and shares take in part of that weight.", "The empty d shell of Sr is projected on for the shares, and not for the counts.", "The d shell of Sr is wide enough to take in part of the neighbours' states, so its weight at the Fermi level can be too high.", "These states are calculated without spin–orbit coupling, which would split Au 5d."], "structure": {"cell": {"a": 7.71, "c": 4.439}, "sites": [["Sr", "2c", "1/3", "2/3", 0], ["Au", "3f", 0.2115, 0, 0], ["Au", "3g", 0.6696, 0, 0.5], ["Si", "3g", 0.347, 0, 0.5]], "relaxed_in": "r²SCAN", "starting_structure": "a calculated one from the Alexandria database"}, "values": {"filled_shells": {"Au 5d": {"electrons_per_atom": 9.7, "centre_eV": -5.01, "lower_mark_eV": -6.4, "upper_mark_eV": -3.4}, "Si 3p": {"electrons_per_atom": 3.3, "centre_eV": -3.52, "lower_mark_eV": -6.6, "upper_mark_eV": -0.5}}, "states_at_the_fermi_level_per_eV_per_atom": 0.46, "mean_states_per_eV_per_atom_in_ranges_from_the_fermi_level": {"−1.5 to 0 eV": 0.35, "−0.3 to 0 eV": 0.34, "0 to 0.3 eV": 0.42, "0 to 1.5 eV": 0.32}, "shares_at_the_fermi_level_percent": {"Si 3p": 39, "Sr 4d": 18, "Au 5d": 15, "the rest": 28}, "states_at_the_fermi_level_per_eV_per_atom_of_its_element": {"Sr 4d": 0.45, "Au 5d": 0.13, "Si 3p": 0.65}}, "ground_state": {"method": "r²SCAN", "program": "our DFT code", "energy_above_hull_meV_per_atom": 33, "magnetic_order": "none"}, "notes_on_the_results": {"notes": ["Within 1.5 eV of the Fermi level the density of states, per eV and atom and averaged over about 0.1 eV, is highest (0.46) at −0.50 eV. Within 1.5 eV of the Fermi level it is lowest (0.25) at +0.95 eV."]}, "run_times": {"this_property": ["Our DFT code, r²SCAN single point with density of states, 2 runs (11 atoms, 288 k-points, 1,500-point k-mesh for the density of states): 29 to 32 s each on 16 vCPUs (AMD EPYC).", "Of these, the runs added for the analysis of the shells (methods run: r²SCAN) used 8.5 vCPU-minutes.", "Of these, the runs added for the analysis of the Fermi level (methods run: r²SCAN) used 7.7 vCPU-minutes.", "A calculation may also rest on runs that weren't added for it."]}}